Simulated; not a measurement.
{"step": "MoOBr2* → MoOBr* + Br*", "face": "Mo₃Si(110)", "about": "Part of a network of reactions for the thermal atomic layer deposition of Mo3Si on itself. The slab was cut from the crystal at rev-vdW-DF2's lattice (a = 4.891 Å), and is 6.7 Å thick, with its lowest 44% of atoms held and Si outermost. In rev-vdW-DF2 it had the lowest surface energy of 15 endings of 5 low-index faces that aren't polar, each in its smallest cell, at chemical potentials midway between those of the film's equilibria with its two neighbouring solids. In rev-vdW-DF2's tests of this slab with Cl, CO and an adatom, a finer k-mesh than the energies' moved an energy of adsorption by up to 0.008 eV (0.5%), a wider cell (where the site was the same) by 0.005 eV (0.3%), and more held layers by 0.05 eV (3.1%), where the percentages are of those energies' mean size.", "method": "Plane-wave PAW DFT in our DFT code. rev-vdW-DF2 made the structures and vibrations, from starts that learned potentials proposed, and r²SCAN+rVV10, optB88-vdW and RPBE are single points on those structures. optB88-vdW is close kin to rev-vdW-DF2, so their agreement shows little, and RPBE has no dispersion, so it binds large fragments too weakly. A star marks what is adsorbed. Each fragment is alone in its cell on a clean face, where a film that grows is crowded and rough. Energies are electronic, with no zero-point energy unless they say so. The slab is Mo48Si24, with its lowest 32 atoms held, in a cell of 1.35 nm² by 22.5 Å, with a dipole correction. Its k-mesh is 2×2 shifted for structures and 3×3 shifted for energies, which are extrapolated from a Gaussian smearing of 0.2 eV. Each energy had a search for lower electronic states. rev-vdW-DF2's also tested for a magnet, and the other methods have spin only where it found one. Wavenumbers are with the slab held still, so by the reduced mass the stretch of a bond to one of its atoms is too low, by up to about half where that atom is much the lighter. Reactants and products are each at their lowest found, and apart, from runs that aren't among those timed here. Atoms count as bonded within 1.22 times the sum of their covalent radii plus 0.1 Å, and hollows of different stacking aren't told apart.", "search": "The learned potential PET-MAD began 18 scans and 40 guesses with the bonds half made, and refined the lowest, which it also tried at 24 other places. Another learned potential climbed from 32 copies of the lowest tops. DFT tried 2 of the lowest paths, and a lower one may exist. Moves between sites and conformers are taken to be faster than the step. One calculator jumped between all these structures, which is the likely cause of any warning on its trajectory's energy.", "known_errors": ["Against 15 barriers of small molecules on Ru, Rh, Ir and NiAl, derived from measurements (three are those of functionals that match molecular beams, one of them RPBE), the mean absolute error was 0.41 eV (46% of the mean size) in rev-vdW-DF2, 0.50 (55%) in r²SCAN+rVV10, 0.35 (39%) in optB88-vdW and 0.16 (18%) in RPBE. On average rev-vdW-DF2 put the 7 from the gas 0.56 eV (77%) too low, the 5 splittings on the surface 0.29 eV (31%) too low and the 3 recombinations 0.28 eV (22%) too high. In rev-vdW-DF2, 29 differences between them of over 0.2 eV (0.87 on average) were 58% off, and 86% had the right sign. So rev-vdW-DF2 missed our pass mark (0.2 eV and 25%, with differences under 50% off and 85% right in sign). RPBE met it. Trends between faces are barely tested. No measured case had a halogen, a precursor or a large ligand, or was on Mo or a silicide.", "In all 26 whole reactions that were checked against tabulated enthalpies (of metal halides, carbonyls and RuO₄), all four methods put the way from the gaseous precursor to the film too far uphill, by a mean 1.6 to 1.9 eV a molecule (47% to 57% of the mean size). Their spread doesn't show this error, and how it's shared among the steps is unknown.", "A random 162 steps were searched again on PET-MAD alone, about three times as hard and from another seed. In rev-vdW-DF2 its top was over 0.1 eV lower (about 14% of a typical barrier) in 24, and that much higher in 11. Only 10 of the lower ones were converged saddles that lead to the products, and those were at most 0.5 eV lower.", "As a test of the program alone, VASP made r²SCAN+rVV10 single points on the same structures for 1099 steps of smaller fragments without spin. Its barriers differed from our DFT code's by a mean 0.004 eV (0.6% of their mean size), and by at most 0.03."], "outcome": "The top is a saddle that was converged on DFT's forces, with a negative curvature along its mode. DFT relaxations from its two sides gave the structures before and after it. Those could stop at 0.05 eV/Å, so either may be a shelf and no true minimum.", "top_above_the_reactants_eV": {"rev-vdW-DF2": 0.21, "r²SCAN+rVV10": 0.2, "optB88-vdW": 0.17, "RPBE": -0.04, "range": "0.25 eV, 161% of their mean size (0.04 eV without RPBE)"}, "reaction_energy_eV": {"rev-vdW-DF2": 0.13, "r²SCAN+rVV10": 0.08, "optB88-vdW": 0.11, "RPBE": -0.19, "range": "0.32 eV, 251% of their mean size (0.05 eV without RPBE)", "signs": "differ, but only by RPBE's"}, "rates": {"about": "By transition-state theory, at kT/h over the highest in free energy of the top and the two sides, with no tunnelling, diffusion or count of equivalent paths. Where two fragments meet, a constant is per site, and is to be multiplied by both coverages. The adsorbate's atoms vibrate harmonically on a rigid slab, with imaginary modes and those under 50 cm⁻¹ raised to that, which understates the entropy of what is loosely bound.", "°C": [200, 300, 400], "forward": {"rev-vdW-DF2_zero_point_change_to_the_top_eV": -0.01, "rev-vdW-DF2_prefactor_over_the_top_at_300_°C_per_s": "4.1e+12", "log10_rate_constant_per_s": {"rev-vdW-DF2": [10.4, 10.8, 11.1], "r²SCAN+rVV10": [10.5, 10.9, 11.2], "optB88-vdW": [10.9, 11.2, 11.4], "RPBE": [13.0, 13.1, 13.0], "range": [2.6, 2.3, 1.9], "range_without_RPBE": [0.5, 0.4, 0.3]}}, "backward": {"rev-vdW-DF2_zero_point_change_to_the_top_eV": 0.0, "rev-vdW-DF2_prefactor_over_the_top_at_300_°C_per_s": "1.8e+12", "log10_rate_constant_per_s": {"rev-vdW-DF2": [11.4, 11.6, 11.7], "r²SCAN+rVV10": [11.0, 11.3, 11.4], "optB88-vdW": [11.7, 11.8, 11.8], "RPBE": [10.5, 11.0, 11.2], "range": [1.2, 0.8, 0.6], "range_without_RPBE": [0.7, 0.5, 0.4]}}}, "in_rev-vdW-DF2": {"apart": {"MoOBr2*": "Mo to 3 Mo and 2 Si; Br to 1 Mo and 1 Si; Br to 1 Mo; O to 1 Mo and 1 Si", "MoOBr*": "Mo to 3 Mo and 2 Si; O to 1 Mo and 1 Si", "Br*": "Br to 1 Mo and 1 Si"}, "along_the_path": {"before": {"eV_against_the_top_on_the_structures_mesh": -0.11, "parting_Mo1–Br3_Å": 2.92, "bonded": "Mo to 3 Mo and 2 Si; Br to 1 Mo and 1 Si; O to 1 Mo and 1 Si"}, "top": {"eV_against_the_top_on_the_structures_mesh": 0.0, "parting_Mo1–Br3_Å": 4.08, "bonded": "Mo to 3 Mo and 2 Si; Br to 1 Mo; O to 1 Mo and 1 Si"}, "after": {"eV_against_the_top_on_the_structures_mesh": -0.08, "parting_Mo1–Br3_Å": 4.52, "bonded": "Mo to 3 Mo and 2 Si; Br to 1 Mo and 1 Si; O to 1 Mo and 1 Si"}}, "at_the_top": {"bonds_to_the_slab_Å": {"Mo1–Si(s)": [2.47, 2.53], "Mo1–Mo(s)": [2.69, 2.76, 3.1], "Br3–Mo(s)": [2.65], "O4–Si(s)": [1.74], "O4–Mo(s)": [2.23]}, "own_bonds_Å": {"Mo1–Br2": 2.44, "Mo1–O4": 2.01}, "bader_charge_e": -1.44, "bader_charges_e": {"Mo1": 0.81, "Br2": -0.44, "Br3": -0.49, "O4": -1.32}, "work_function_eV": {"clean": 4.7, "with_it": 5.28}, "d_band_centre_of_the_bonded_atoms_when_clean_eV": -0.34, "largest_move_of_a_slab_atom_Å": 0.15, "wavenumbers_cm-1": "33i 31 38 46 93 146 157 185 248 271 425 523", "structure_Å": "Mo1 0.00 0.00 1.01; Br2 -1.29 0.04 3.08; Br3 1.30 -3.72 2.06; O4 2.00 0.16 1.14; Mo(s) 1.08 -1.33 -1.57; Mo(s) -0.92 0.10 -1.58; Mo(s) 1.56 1.44 -0.63; Si(s) -0.87 2.19 0.10; Si(s) -0.94 -2.08 0.07; Mo(s) 0.72 -4.00 -0.50; Si(s) 3.15 -0.60 0.08"}}, "notes": ["In RPBE the top lies below the reactants or the products, so the barrier is only the rise to the higher of those."], "run_times": ["a search for a fragment's poses with the learned potential PET-MAD (76 atoms): 520 s on 16 vCPUs (AMD EPYC).", "a search for a step's saddles with the learned potential PET-MAD (76 atoms): 722 s on 16 vCPUs (AMD EPYC).", "rev-vdW-DF2 search for a saddle and its ends in our DFT code, with the learned potential PET-MAD choosing the steps (76 atoms): 948 s on 16 vCPUs (AMD EPYC).", "rev-vdW-DF2 relaxation of a slab in our DFT code (72 atoms): 31 s on 16 vCPUs (AMD EPYC).", "rev-vdW-DF2 single point on a slab in our DFT code, with a search for lower electronic states, 3 runs (72 to 76 atoms): 19 to 359 s each on 16 vCPUs (AMD EPYC).", "r²SCAN+rVV10 single point on a slab in our DFT code, with a search for lower electronic states, 2 runs (72 to 76 atoms): 95 to 203 s each on 16 vCPUs (AMD EPYC).", "optB88-vdW single point on a slab in our DFT code, with a search for lower electronic states, 2 runs (72 to 76 atoms): 30 to 71 s each on 16 vCPUs (AMD EPYC).", "RPBE single point on a slab in our DFT code, with a search for lower electronic states, 2 runs (72 to 76 atoms): 39 to 57 s each on 16 vCPUs (AMD EPYC).", "searches for saddles and their ends with a learned potential, and not DFT (76 atoms): 19 s on one shared H100.", "rev-vdW-DF2 force constants of an adsorbate by finite differences in our DFT code (76 atoms): 376 s on 16 vCPUs (AMD EPYC)."]}